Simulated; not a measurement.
{"formula": "MgV3O4F4", "space_group": "Pm", "property": "band gap", "method": {"name": "HSE06, without phonons or spin–orbit coupling", "program": "dft", "known_error": "In our tests on seven magnetic oxides of Ti or V, HSE06's gap was 0.9 to 2.2 eV wider than the measured one."}, "notes": ["The least direct gap is taken within one spin.", "HSE06 can hold up moments and open a false gap in a compound that is really a metal, as many with one d electron or a mixed valence are.", "Coordinates of k are in the reciprocal axes of the conventional cell.", "The remaining notes are on the crystal's structure and ground state.", "r²SCAN+U can choose the wrong magnetic order, or give one to a crystal that really has none."], "caution": "The crystal's structure or ground state is in some doubt; see the notes after the results.", "structure": {"cell": {"a": 4.742, "b": 3.071, "c": 9.596, "beta": 90.17}, "sites": [["Mg", "1a", 0, 0, 0], ["V", "1a", 0.4614, 0, 0.496], ["V", "1b", 0.5051, 0.5, 0.7494], ["V", "1b", 0.9668, 0.5, 0.293], ["O", "1a", 0.1712, 0, 0.3628], ["O", "1a", 0.6814, 0, 0.6602], ["O", "1b", 0.2785, 0.5, 0.5923], ["O", "1b", 0.6573, 0.5, 0.4101], ["F", "1a", 0.3055, 0, 0.862], ["F", "1a", 0.7764, 0, 0.1754], ["F", "1b", 0.173, 0.5, 0.1025], ["F", "1b", 0.7981, 0.5, 0.9111]], "relaxed_in": "r²SCAN+U (U = 1 eV on V)", "starting_structure": "a calculated one from the Materials Project"}, "values": {"band_gap_eV": 1.82, "gap_type": "indirect, but nearly direct", "valence_top_at": "zone-boundary point k = (0.5, 0, 0)", "conduction_bottom_at": "Γ", "least_direct_gap_eV": 1.83, "least_direct_gap_at": "zone-boundary point k = (0.5, 0, −0.5)", "sizes_of_the_largest_moments_within_atomic_spheres_μB": {"V": 1.46}}, "ground_state": {"method": "r²SCAN+U", "program": "dft", "energy_above_hull_meV_per_atom": 87, "band_gap_eV": 0.62, "magnetic_order": "ferromagnetic", "kind_of_order_is_decided_in_this_method": false}, "notes_on_the_results": {"notes": ["Both edges belong to the majority spin.", "The remaining notes are on the crystal's structure and ground state.", "The magnetic order is undecided, since the lowest states are too close to rank with confidence."]}, "run_times": {"this_property": ["HSE06 single point with band energies (12 atoms, 70 k-points, bands at 8 k-points, spin-polarised): 58 s on 16 vCPUs (AMD EPYC)."]}}